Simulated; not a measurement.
{"material": "amorphous Y₀.₆Mg₀.₄O₀.₇₉N₀.₃₄ on 4H-SiC", "family": "amorphous insulators on GaN and silicon carbide", "design": {"channel": "4H-SiC", "host": "Y", "guest": "Mg", "share": 0.4, "nitrogen": 0.3}, "what": "one periodic stack of amorphous Y₀.₆Mg₀.₄O₀.₇₉N₀.₃₄ and 4H-SiC(0001), with two interfaces", "formula": "Mg20Y30C120H24N20O47Si120", "method": "Quenched from the melt with the learned potential PET-MAD, and partly relaxed in r²SCAN with the channel's inner planes held. The barriers use this stack's line-up, HSE06 edges for the channel, and dielectric-dependent PBE0 edges for the vibrating glass. The channel is two mirrored halves, whose backs are capped with hydrogen and face each other across a gap.", "check_against_measurements": {"summary": "Barriers for holes were compared with 18 photoemission values from three groups, mostly of simple oxides on GaN. A change of insulator within one group's values was 0.63 eV off, against 1.03 eV for predicting no change, but among the metal oxides alone it was hardly better than predicting no change. Barriers for electrons failed the same check (1.6 eV off, no better than no change), and oxynitrides, the interface's own dipole and the other properties are unchecked.", "properties": {"barrier for holes": {"bar": "missed, with an error in a change of 0.63 eV, where 0.5 was allowed and predicting no change gives 1.03", "least_change_taken_as_resolved": "0.65 eV"}}, "failed": {"barrier for electrons": "an error in a change of 1.63 eV, against a bar of 0.50 and 1.60 for predicting no change"}}, "known_limit": "Against 12 measured cases on GaN and SiC, ten of this method's conduction edges were within about 0.8 eV, as often high as low. MgO's was about 3 eV too low, and that of an oxide of Al and Ti 1.5 eV too high. So a change in the barrier for electrons between insulators was no better than predicting none.", "caveats": ["By our own rule, a cell is partly crystallised if its cations' strongest Bragg peak is over half a perfect crystal's. Glassy ones have 0.15 to 0.4 of it, and some lie between.", "The hybrid's gaps of these glasses can miss those of real films by about 2 eV either way. Silica's is 9.9 eV against a measured 8.9 (Afanas'ev and Stesmans, 2000), and MgO's barriers on GaN are 2.3 eV for holes and 0.1 for electrons, against a measured 1.2 and 2.8 (Supardan and colleagues, 2019)."], "quench_ps": 13.8, "partly_crystallised": false, "strongest_bragg_peak_of_the_cations": 0.46, "barriers_ev": {"electrons": -0.338, "holes": 0.787}, "r2scan_gap_at_one_k_point_ev": 1.534, "largest_force_left_ev_angstrom": 0.108, "structure_from_learned_potential": {"lattice_angstrom": [[9.228, 5.328, 0.0], [-9.228, 5.328, 0.0], [0.0, 0.0, 47.048]], "sites_fractional": [["Si", 0.9975, 0.5012, 0.583], ["Si", 0.1639, 0.8416, 0.583], ["Si", 0.9961, 0.0036, 0.5826], ["Si", 0.1612, 0.3341, 0.5821], ["Si", 0.3312, 0.6688, 0.5827], ["Si", 0.3343, 0.1709, 0.5833], ["Si", 0.4971, 0.5027, 0.5827], ["Si", 0.6682, 0.8365, 0.5819], ["Si", 0.4977, 0.9962, 0.5824], ["Si", 0.6659, 0.3382, 0.5833], ["Si", 0.8301, 0.6687, 0.5834], ["Si", 0.8278, 0.1705, 0.5829], ["C", 0.1645, 0.6713, 0.5702], ["C", 0.3332, 0.0036, 0.5698], ["C", 0.166, 0.168, 0.5697], ["C", 0.3298, 0.501, 0.5696], ["C", 0.4991, 0.8323, 0.5688], ["C", 0.4991, 0.3364, 0.5696], ["C", 0.6645, 0.6677, 0.5691], ["C", 0.8319, 0.0051, 0.569], ["C", 0.6617, 0.1685, 0.5697], ["C", 0.8323, 0.5028, 0.5697], ["C", 0.996, 0.8362, 0.5696], ["C", 0.9965, 0.3351, 0.5691], ["Si", 0.1662, 0.6675, 0.5294], ["Si", 0.3334, 0.0008, 0.5292], ["Si", 0.1666, 0.1667, 0.5291], ["Si", 0.3328, 0.5003, 0.5291], ["Si", 0.4999, 0.833, 0.5289], ["Si", 0.4999, 0.3336, 0.5292], ["Si", 0.6662, 0.6666, 0.529], ["Si", 0.8332, 0.0011, 0.529], ["Si", 0.6657, 0.1671, 0.5293], ["Si", 0.8331, 0.5005, 0.5293], ["Si", 0.9991, 0.8336, 0.5292], ["Si", 0.9992, 0.3336, 0.529], ["C", 0.1667, 0.5, 0.5157], ["C", 0.3333, 0.8333, 0.5157], ["C", 0.1667, 1.0, 0.5157], ["C", 0.3333, 0.3333, 0.5157], ["C", 0.5, 0.6667, 0.5157], ["C", 0.5, 0.1667, 0.5157], ["C", 0.6667, 0.5, 0.5157], ["C", 0.8333, 0.8333, 0.5157], ["C", 0.6667, 1.0, 0.5157], ["C", 0.8333, 0.3333, 0.5157], ["C", 0.0, 0.6667, 0.5157], ["C", 0.0, 0.1667, 0.5157], ["Si", 0.1667, 0.5, 0.4754], ["Si", 0.3333, 0.8333, 0.4754], ["Si", 0.1667, 1.0, 0.4754], ["Si", 0.3333, 0.3333, 0.4754], ["Si", 0.5, 0.6667, 0.4754], ["Si", 0.5, 0.1667, 0.4754], ["Si", 0.6667, 0.5, 0.4754], ["Si", 0.8333, 0.8333, 0.4754], ["Si", 0.6667, 1.0, 0.4754], ["Si", 0.8333, 0.3333, 0.4754], ["Si", 0.0, 0.6667, 0.4754], ["Si", 0.0, 0.1667, 0.4754], ["C", 0.1667, 0.6667, 0.462], ["C", 0.3333, 0.0, 0.462], ["C", 0.1667, 0.1667, 0.462], ["C", 0.3333, 0.5, 0.462], ["C", 0.5, 0.8333, 0.462], ["C", 0.5, 0.3333, 0.462], ["C", 0.6667, 0.6667, 0.462], ["C", 0.8333, 0.0, 0.462], ["C", 0.6667, 0.1667, 0.462], ["C", 0.8333, 0.5, 0.462], ["C", 0.0, 0.8333, 0.462], ["C", 0.0, 0.3333, 0.462], ["Si", 0.1667, 0.6667, 0.4219], ["Si", 0.3333, 0.0, 0.4219], ["Si", 0.1667, 0.1667, 0.4219], ["Si", 0.3333, 0.5, 0.4219], ["Si", 0.5, 0.8333, 0.4219], ["Si", 0.5, 0.3333, 0.4219], ["Si", 0.6667, 0.6667, 0.4219], ["Si", 0.8333, 0.0, 0.4219], ["Si", 0.6667, 0.1667, 0.4219], ["Si", 0.8333, 0.5, 0.4219], ["Si", 0.0, 0.8333, 0.4219], ["Si", 0.0, 0.3333, 0.4219], ["C", 1.0, 0.5, 0.4087], ["C", 0.1667, 0.8333, 0.4087], ["C", 0.0, 0.0, 0.4087], ["C", 0.1667, 0.3333, 0.4087], ["C", 0.3333, 0.6667, 0.4087], ["C", 0.3333, 0.1667, 0.4087], ["C", 0.5, 0.5, 0.4087], ["C", 0.6667, 0.8333, 0.4087], ["C", 0.5, 1.0, 0.4087], ["C", 0.6667, 0.3333, 0.4087], ["C", 0.8333, 0.6667, 0.4087], ["C", 0.8333, 0.1667, 0.4087], ["Si", 1.0, 0.5, 0.3684], ["Si", 0.1667, 0.8333, 0.3684], ["Si", 0.0, 0.0, 0.3684], ["Si", 0.1667, 0.3333, 0.3684], ["Si", 0.3333, 0.6667, 0.3684], ["Si", 0.3333, 0.1667, 0.3684], ["Si", 0.5, 0.5, 0.3684], ["Si", 0.6667, 0.8333, 0.3684], ["Si", 0.5, 1.0, 0.3684], ["Si", 0.6667, 0.3333, 0.3684], ["Si", 0.8333, 0.6667, 0.3684], ["Si", 0.8333, 0.1667, 0.3684], ["C", 0.1667, 0.6667, 0.355], ["C", 0.3333, 0.0, 0.355], ["C", 0.1667, 0.1667, 0.355], ["C", 0.3333, 0.5, 0.355], ["C", 0.5, 0.8333, 0.355], ["C", 0.5, 0.3333, 0.355], ["C", 0.6667, 0.6667, 0.355], ["C", 0.8333, 0.0, 0.355], ["C", 0.6667, 0.1667, 0.355], ["C", 0.8333, 0.5, 0.355], ["C", 0.0, 0.8333, 0.355], ["C", 0.0, 0.3333, 0.355], ["H", 0.1667, 0.6667, 0.3323], ["H", 0.3333, 0.0, 0.3323], ["H", 0.1667, 0.1667, 0.3323], ["H", 0.3333, 0.5, 0.3323], ["H", 0.5, 0.8333, 0.3323], ["H", 0.5, 0.3333, 0.3323], ["H", 0.6667, 0.6667, 0.3323], ["H", 0.8333, 0.0, 0.3323], ["H", 0.6667, 0.1667, 0.3323], ["H", 0.8333, 0.5, 0.3323], ["H", 0.0, 0.8333, 0.3323], ["H", 0.0, 0.3333, 0.3323], ["Si", 0.007, 0.5106, 0.9997], ["Si", 0.173, 0.8373, 0.9989], ["Si", 0.9992, 0.9945, 0.9988], ["Si", 0.1667, 0.3377, 0.0061], ["Si", 0.336, 0.6711, 0.9993], ["Si", 0.3428, 0.1714, 0.9978], ["Si", 0.5024, 0.4995, 0.0007], ["Si", 0.6682, 0.835, 0.9996], ["Si", 0.5059, 0.0027, 0.9987], ["Si", 0.6774, 0.3349, 0.9976], ["Si", 0.8306, 0.6636, 0.0001], ["Si", 0.8508, 0.1739, 0.9983], ["C", 0.1731, 0.6728, 0.0135], ["C", 0.3381, 0.0035, 0.0127], ["C", 0.1677, 0.1668, 0.0118], ["C", 0.3369, 0.5043, 0.0136], ["C", 0.5027, 0.8353, 0.013], ["C", 0.5071, 0.3355, 0.0129], ["C", 0.6673, 0.6685, 0.0136], ["C", 0.837, 0.0002, 0.0126], ["C", 0.6756, 0.1675, 0.0118], ["C", 0.8369, 0.5021, 0.0134], ["C", 0.0023, 0.832, 0.0124], ["C", 0.0036, 0.3421, 0.0149], ["Si", 0.1679, 0.6682, 0.0534], ["Si", 0.3347, 0.0008, 0.0529], ["Si", 0.1666, 0.1659, 0.0534], ["Si", 0.3341, 0.5013, 0.0542], ["Si", 0.5004, 0.8342, 0.0532], ["Si", 0.5019, 0.3333, 0.0529], ["Si", 0.667, 0.6669, 0.0535], ["Si", 0.8335, 0.9998, 0.053], ["Si", 0.6682, 0.1667, 0.0524], ["Si", 0.8334, 0.5, 0.0532], ["Si", 0.0003, 0.8329, 0.0531], ["Si", 0.9995, 0.3348, 0.0544], ["C", 0.1667, 0.5, 0.0668], ["C", 0.3333, 0.8333, 0.0668], ["C", 0.1667, 1.0, 0.0668], ["C", 0.3333, 0.3333, 0.0668], ["C", 0.5, 0.6667, 0.0668], ["C", 0.5, 0.1667, 0.0668], ["C", 0.6667, 0.5, 0.0668], ["C", 0.8333, 0.8333, 0.0668], ["C", 0.6667, 1.0, 0.0668], ["C", 0.8333, 0.3333, 0.0668], ["C", 0.0, 0.6667, 0.0668], ["C", 0.0, 0.1667, 0.0668], ["Si", 0.1667, 0.5, 0.107], ["Si", 0.3333, 0.8333, 0.107], ["Si", 0.1667, 1.0, 0.107], ["Si", 0.3333, 0.3333, 0.107], ["Si", 0.5, 0.6667, 0.107], ["Si", 0.5, 0.1667, 0.107], ["Si", 0.6667, 0.5, 0.107], ["Si", 0.8333, 0.8333, 0.107], ["Si", 0.6667, 1.0, 0.107], ["Si", 0.8333, 0.3333, 0.107], ["Si", 0.0, 0.6667, 0.107], ["Si", 0.0, 0.1667, 0.107], ["C", 0.1667, 0.6667, 0.1204], ["C", 0.3333, 0.0, 0.1204], ["C", 0.1667, 0.1667, 0.1204], ["C", 0.3333, 0.5, 0.1204], ["C", 0.5, 0.8333, 0.1204], ["C", 0.5, 0.3333, 0.1204], ["C", 0.6667, 0.6667, 0.1204], ["C", 0.8333, 0.0, 0.1204], ["C", 0.6667, 0.1667, 0.1204], ["C", 0.8333, 0.5, 0.1204], ["C", 0.0, 0.8333, 0.1204], ["C", 0.0, 0.3333, 0.1204], ["Si", 0.1667, 0.6667, 0.1606], ["Si", 0.3333, 0.0, 0.1606], ["Si", 0.1667, 0.1667, 0.1606], ["Si", 0.3333, 0.5, 0.1606], ["Si", 0.5, 0.8333, 0.1606], ["Si", 0.5, 0.3333, 0.1606], ["Si", 0.6667, 0.6667, 0.1606], ["Si", 0.8333, 0.0, 0.1606], ["Si", 0.6667, 0.1667, 0.1606], ["Si", 0.8333, 0.5, 0.1606], ["Si", 0.0, 0.8333, 0.1606], ["Si", 0.0, 0.3333, 0.1606], ["C", 1.0, 0.5, 0.1738], ["C", 0.1667, 0.8333, 0.1738], ["C", 0.0, 0.0, 0.1738], ["C", 0.1667, 0.3333, 0.1738], ["C", 0.3333, 0.6667, 0.1738], ["C", 0.3333, 0.1667, 0.1738], ["C", 0.5, 0.5, 0.1738], ["C", 0.6667, 0.8333, 0.1738], ["C", 0.5, 1.0, 0.1738], ["C", 0.6667, 0.3333, 0.1738], ["C", 0.8333, 0.6667, 0.1738], ["C", 0.8333, 0.1667, 0.1738], ["Si", 1.0, 0.5, 0.2141], ["Si", 0.1667, 0.8333, 0.2141], ["Si", 0.0, 0.0, 0.2141], ["Si", 0.1667, 0.3333, 0.2141], ["Si", 0.3333, 0.6667, 0.2141], ["Si", 0.3333, 0.1667, 0.2141], ["Si", 0.5, 0.5, 0.2141], ["Si", 0.6667, 0.8333, 0.2141], ["Si", 0.5, 1.0, 0.2141], ["Si", 0.6667, 0.3333, 0.2141], ["Si", 0.8333, 0.6667, 0.2141], ["Si", 0.8333, 0.1667, 0.2141], ["C", 0.1667, 0.6667, 0.2275], ["C", 0.3333, 0.0, 0.2275], ["C", 0.1667, 0.1667, 0.2275], ["C", 0.3333, 0.5, 0.2275], ["C", 0.5, 0.8333, 0.2275], ["C", 0.5, 0.3333, 0.2275], ["C", 0.6667, 0.6667, 0.2275], ["C", 0.8333, 0.0, 0.2275], ["C", 0.6667, 0.1667, 0.2275], ["C", 0.8333, 0.5, 0.2275], ["C", 0.0, 0.8333, 0.2275], ["C", 0.0, 0.3333, 0.2275], ["H", 0.1667, 0.6667, 0.2502], ["H", 0.3333, 0.0, 0.2502], ["H", 0.1667, 0.1667, 0.2502], ["H", 0.3333, 0.5, 0.2502], ["H", 0.5, 0.8333, 0.2502], ["H", 0.5, 0.3333, 0.2502], ["H", 0.6667, 0.6667, 0.2502], ["H", 0.8333, 0.0, 0.2502], ["H", 0.6667, 0.1667, 0.2502], ["H", 0.8333, 0.5, 0.2502], ["H", 0.0, 0.8333, 0.2502], ["H", 0.0, 0.3333, 0.2502], ["O", 0.9333, 0.3118, 0.6782], ["N", 0.2513, 0.7068, 0.8477], ["Mg", 0.3222, 0.3525, 0.6375], ["O", 0.1106, 0.4853, 0.9012], ["Y", 0.6103, 0.0753, 0.8891], ["O", 0.4961, 0.9779, 0.6171], ["O", 0.8961, 0.8756, 0.8461], ["Mg", 0.2322, 0.2597, 0.7709], ["O", 0.6691, 0.3503, 0.6186], ["O", 0.8713, 0.4291, 0.8505], ["Y", 0.1734, 0.2095, 0.9479], ["N", 0.3205, 0.0145, 0.6764], ["O", 0.5264, 0.5961, 0.9083], ["O", 0.6292, 0.6762, 0.6688], ["Y", 0.9426, 0.3118, 0.7698], ["O", 0.2993, 0.6721, 0.6777], ["O", 0.3776, 0.8693, 0.7878], ["Y", 0.3967, 0.5236, 0.7048], ["N", 0.3439, 0.1797, 0.9621], ["Mg", 0.7392, 0.8201, 0.7007], ["Mg", 0.7112, 0.3973, 0.8748], ["O", 0.5558, 0.2479, 0.9043], ["N", 0.0406, 0.5437, 0.7891], ["Y", 0.8255, 0.0042, 0.9355], ["Y", 0.7282, 0.7062, 0.8777], ["O", 0.8281, 0.1314, 0.7361], ["Mg", 0.3708, 0.1939, 0.7058], ["O", 0.4286, 0.8615, 0.9044], ["O", 0.6648, 0.3439, 0.6732], ["Y", 0.1496, 0.6865, 0.6433], ["O", 0.8801, 0.8683, 0.908], ["O", 0.8142, 0.6552, 0.9652], ["O", 0.2068, 0.1241, 0.738], ["N", 0.5626, 0.3691, 0.8452], ["Mg", 0.738, 0.5163, 0.7018], ["O", 0.0173, 0.5246, 0.9657], ["O", 0.3439, 0.676, 0.9643], ["Mg", 0.8302, 0.8309, 0.641], ["O", 0.5445, 0.6776, 0.85], ["N", 0.1558, 0.7592, 0.731], ["Y", 0.0561, 0.5291, 0.7058], ["O", 0.8201, 0.6692, 0.6183], ["O", 0.6631, 0.8337, 0.9643], ["N", 0.0552, 0.2166, 0.7964], ["Mg", 0.3363, 0.8317, 0.943], ["O", 0.5223, 0.0037, 0.8471], ["Mg", 0.5061, 0.1667, 0.9455], ["N", 0.7107, 0.5617, 0.7833], ["O", 0.3299, 0.6726, 0.6177], ["Y", 0.9397, 0.6552, 0.7617], ["O", 0.6799, 0.8408, 0.6168], ["Y", 0.5245, 0.5015, 0.8134], ["Y", 0.0328, 0.5992, 0.875], ["Mg", 0.1741, 0.431, 0.8193], ["O", 0.0017, 0.9846, 0.9632], ["O", 0.6961, 0.8763, 0.7898], ["O", 0.1541, 0.3256, 0.6171], ["Y", 0.5143, 0.1391, 0.6468], ["Y", 0.6447, 0.4815, 0.9364], ["O", 0.4954, 0.5077, 0.9662], ["Mg", 0.2313, 0.9585, 0.7551], ["Y", 0.596, 0.3347, 0.7574], ["N", 0.5078, 0.1008, 0.7323], ["O", 0.34, 0.18, 0.6191], ["Y", 0.8919, 0.3566, 0.9359], ["N", 0.5083, 0.7375, 0.7328], ["O", 0.077, 0.8687, 0.7873], ["N", 0.8231, 0.573, 0.9021], ["N", 0.8306, 0.1644, 0.9029], ["Mg", 0.3141, 0.8945, 0.8703], ["O", 0.8194, 0.7212, 0.7255], ["Mg", 0.1713, 0.752, 0.8088], ["Y", 0.4872, 0.807, 0.8221], ["Y", 0.1616, 0.0327, 0.6515], ["O", 0.9878, 0.0055, 0.6179], ["O", 0.4977, 0.997, 0.9635], ["O", 0.4916, 0.4977, 0.6178], ["Y", 0.5133, 0.7996, 0.6468], ["Y", 0.3472, 0.6083, 0.8801], ["Mg", 0.0067, 0.7996, 0.7003], ["O", 0.5919, 0.0016, 0.6748], ["Mg", 0.8076, 0.4339, 0.8121], ["O", 0.1754, 0.8333, 0.9639], ["Mg", 0.5005, 0.6663, 0.9458], ["N", 0.9424, 0.9645, 0.6787], ["O", 0.997, 0.4998, 0.618], ["Mg", 0.6549, 0.5217, 0.6402], ["N", 0.9582, 0.618, 0.6744], ["Y", 0.0718, 0.98, 0.8768], ["O", 0.4129, 0.282, 0.7889], ["O", 0.1618, 0.8597, 0.6178], ["Mg", 0.053, 0.2869, 0.8863], ["Mg", 0.6614, 0.7083, 0.7585], ["O", 0.5191, 0.4122, 0.7185], ["O", 0.365, 0.5736, 0.7988], ["Y", 0.7202, 0.1998, 0.7039], ["Y", 0.0671, 0.1796, 0.7121], ["O", 0.8302, 0.4314, 0.7306], ["Y", 0.3725, 0.2845, 0.8765], ["N", 0.6902, 0.334, 0.9615], ["N", 0.9101, 0.1959, 0.9639], ["Y", 0.3823, 0.8871, 0.7047], ["O", 0.25, 0.3982, 0.8573], ["N", 0.6887, 0.229, 0.7894], ["O", 0.2944, 0.0708, 0.8564], ["N", 0.2361, 0.2677, 0.6763], ["Y", 0.2869, 0.6399, 0.7611], ["Y", 0.9874, 0.7727, 0.9345], ["Y", 0.4848, 0.1614, 0.8204], ["Y", 0.9761, 0.1873, 0.6464], ["O", 0.823, 0.1808, 0.6175], ["O", 0.1333, 0.8285, 0.8957], ["Y", 0.9313, 0.9673, 0.8032], ["Mg", 0.8478, 0.4157, 0.6483], ["N", 0.1778, 0.4247, 0.7337], ["Y", 0.6113, 0.0119, 0.7638], ["N", 0.1583, 0.1836, 0.9021]]}, "structure_after_r2scan": {"lattice_angstrom": [[9.228, 5.328, 0.0], [-9.228, 5.328, 0.0], [0.0, 0.0, 47.048]], "sites_fractional": [["Si", 0.9968, 0.4981, 0.5824], ["Si", 0.1627, 0.8362, 0.583], ["Si", 0.9971, 0.0017, 0.5823], ["Si", 0.1625, 0.3328, 0.5818], ["Si", 0.3291, 0.6658, 0.5822], ["Si", 0.3335, 0.1655, 0.5832], ["Si", 0.4947, 0.4998, 0.582], ["Si", 0.6671, 0.8333, 0.5822], ["Si", 0.4974, 0.9924, 0.5824], ["Si", 0.6634, 0.3356, 0.5835], ["Si", 0.8306, 0.6666, 0.5827], ["Si", 0.8282, 0.17, 0.5836], ["C", 0.1631, 0.668, 0.5697], ["C", 0.3324, 0.9992, 0.5697], ["C", 0.1664, 0.1662, 0.5696], ["C", 0.3291, 0.4994, 0.5689], ["C", 0.4988, 0.8293, 0.5687], ["C", 0.4973, 0.3334, 0.5696], ["C", 0.6639, 0.6653, 0.5691], ["C", 0.8313, 0.0033, 0.5696], ["C", 0.6616, 0.1668, 0.5701], ["C", 0.8309, 0.4998, 0.5696], ["C", 0.9963, 0.8343, 0.5694], ["C", 0.9966, 0.3325, 0.569], ["Si", 0.1659, 0.667, 0.5293], ["Si", 0.3332, 1.0, 0.5293], ["Si", 0.1668, 0.1663, 0.5292], ["Si", 0.3327, 0.5, 0.5289], ["Si", 0.4999, 0.8323, 0.5289], ["Si", 0.4996, 0.333, 0.5292], ["Si", 0.666, 0.6662, 0.529], ["Si", 0.8329, 0.0009, 0.5293], ["Si", 0.6658, 0.1669, 0.5295], ["Si", 0.8327, 0.4998, 0.5293], ["Si", 0.9992, 0.8333, 0.5291], ["Si", 0.9992, 0.3329, 0.529], ["C", 0.1667, 0.5, 0.5157], ["C", 0.3333, 0.8333, 0.5157], ["C", 0.1667, 1.0, 0.5157], ["C", 0.3333, 0.3333, 0.5157], ["C", 0.5, 0.6667, 0.5157], ["C", 0.5, 0.1667, 0.5157], ["C", 0.6667, 0.5, 0.5157], ["C", 0.8333, 0.8333, 0.5157], ["C", 0.6667, 1.0, 0.5157], ["C", 0.8333, 0.3333, 0.5157], ["C", 0.0, 0.6667, 0.5157], ["C", 0.0, 0.1667, 0.5157], ["Si", 0.1667, 0.5, 0.4754], ["Si", 0.3333, 0.8333, 0.4754], ["Si", 0.1667, 1.0, 0.4754], ["Si", 0.3333, 0.3333, 0.4754], ["Si", 0.5, 0.6667, 0.4754], ["Si", 0.5, 0.1667, 0.4754], ["Si", 0.6667, 0.5, 0.4754], ["Si", 0.8333, 0.8333, 0.4754], ["Si", 0.6667, 1.0, 0.4754], ["Si", 0.8333, 0.3333, 0.4754], ["Si", 0.0, 0.6667, 0.4754], ["Si", 0.0, 0.1667, 0.4754], ["C", 0.1667, 0.6667, 0.462], ["C", 0.3333, 0.0, 0.462], ["C", 0.1667, 0.1667, 0.462], ["C", 0.3333, 0.5, 0.462], ["C", 0.5, 0.8333, 0.462], ["C", 0.5, 0.3333, 0.462], ["C", 0.6667, 0.6667, 0.462], ["C", 0.8333, 0.0, 0.462], ["C", 0.6667, 0.1667, 0.462], ["C", 0.8333, 0.5, 0.462], ["C", 0.0, 0.8333, 0.462], ["C", 0.0, 0.3333, 0.462], ["Si", 0.1667, 0.6667, 0.4219], ["Si", 0.3333, 0.0, 0.4219], ["Si", 0.1667, 0.1667, 0.4219], ["Si", 0.3333, 0.5, 0.4219], ["Si", 0.5, 0.8333, 0.4219], ["Si", 0.5, 0.3333, 0.4219], ["Si", 0.6667, 0.6667, 0.4219], ["Si", 0.8333, 0.0, 0.4219], ["Si", 0.6667, 0.1667, 0.4219], ["Si", 0.8333, 0.5, 0.4219], ["Si", 0.0, 0.8333, 0.4219], ["Si", 0.0, 0.3333, 0.4219], ["C", 1.0, 0.5, 0.4087], ["C", 0.1667, 0.8333, 0.4087], ["C", 0.0, 0.0, 0.4087], ["C", 0.1667, 0.3333, 0.4087], ["C", 0.3333, 0.6667, 0.4087], ["C", 0.3333, 0.1667, 0.4087], ["C", 0.5, 0.5, 0.4087], ["C", 0.6667, 0.8333, 0.4087], ["C", 0.5, 1.0, 0.4087], ["C", 0.6667, 0.3333, 0.4087], ["C", 0.8333, 0.6667, 0.4087], ["C", 0.8333, 0.1667, 0.4087], ["Si", 1.0, 0.5, 0.3684], ["Si", 0.1667, 0.8333, 0.3684], ["Si", 0.0, 0.0, 0.3684], ["Si", 0.1667, 0.3333, 0.3684], ["Si", 0.3333, 0.6667, 0.3684], ["Si", 0.3333, 0.1667, 0.3684], ["Si", 0.5, 0.5, 0.3684], ["Si", 0.6667, 0.8333, 0.3684], ["Si", 0.5, 1.0, 0.3684], ["Si", 0.6667, 0.3333, 0.3684], ["Si", 0.8333, 0.6667, 0.3684], ["Si", 0.8333, 0.1667, 0.3684], ["C", 0.1667, 0.6667, 0.355], ["C", 0.3333, 0.0, 0.355], ["C", 0.1667, 0.1667, 0.355], ["C", 0.3333, 0.5, 0.355], ["C", 0.5, 0.8333, 0.355], ["C", 0.5, 0.3333, 0.355], ["C", 0.6667, 0.6667, 0.355], ["C", 0.8333, 0.0, 0.355], ["C", 0.6667, 0.1667, 0.355], ["C", 0.8333, 0.5, 0.355], ["C", 0.0, 0.8333, 0.355], ["C", 0.0, 0.3333, 0.355], ["H", 0.1667, 0.6667, 0.3323], ["H", 0.3333, 0.0, 0.3323], ["H", 0.1667, 0.1667, 0.3323], ["H", 0.3333, 0.5, 0.3323], ["H", 0.5, 0.8333, 0.3323], ["H", 0.5, 0.3333, 0.3323], ["H", 0.6667, 0.6667, 0.3323], ["H", 0.8333, 0.0, 0.3323], ["H", 0.6667, 0.1667, 0.3323], ["H", 0.8333, 0.5, 0.3323], ["H", 0.0, 0.8333, 0.3323], ["H", 0.0, 0.3333, 0.3323], ["Si", 0.0043, 0.5084, 0.9992], ["Si", 0.1714, 0.834, 0.9989], ["Si", 0.9977, 0.9902, 0.999], ["Si", 0.1637, 0.3336, 0.0082], ["Si", 0.3336, 0.6663, 0.9996], ["Si", 0.3433, 0.1707, 0.9976], ["Si", 0.5012, 0.4973, 0.001], ["Si", 0.6666, 0.8321, 0.9995], ["Si", 0.5034, 0.9979, 0.9987], ["Si", 0.6758, 0.33, 0.9976], ["Si", 0.8276, 0.6598, 0.0003], ["Si", 0.8513, 0.1702, 0.9979], ["C", 0.171, 0.6693, 0.0133], ["C", 0.3368, 0.0015, 0.0125], ["C", 0.1669, 0.1644, 0.0116], ["C", 0.3341, 0.4994, 0.0137], ["C", 0.5008, 0.8315, 0.013], ["C", 0.5067, 0.3336, 0.0129], ["C", 0.6657, 0.6664, 0.0138], ["C", 0.836, 0.997, 0.0126], ["C", 0.6742, 0.1631, 0.0116], ["C", 0.835, 0.4989, 0.0133], ["C", 0.0006, 0.8282, 0.0124], ["C", 0.0015, 0.3402, 0.0147], ["Si", 0.1674, 0.6677, 0.0532], ["Si", 0.3346, 0.0005, 0.0527], ["Si", 0.1667, 0.1656, 0.0537], ["Si", 0.3337, 0.5007, 0.0544], ["Si", 0.5, 0.8337, 0.0531], ["Si", 0.5023, 0.333, 0.0529], ["Si", 0.6669, 0.6666, 0.0535], ["Si", 0.8328, 0.9988, 0.0529], ["Si", 0.668, 0.1656, 0.0523], ["Si", 0.8332, 0.4995, 0.0531], ["Si", 0.9996, 0.8318, 0.053], ["Si", 0.999, 0.335, 0.0545], ["C", 0.1667, 0.5, 0.0668], ["C", 0.3333, 0.8333, 0.0668], ["C", 0.1667, 1.0, 0.0668], ["C", 0.3333, 0.3333, 0.0668], ["C", 0.5, 0.6667, 0.0668], ["C", 0.5, 0.1667, 0.0668], ["C", 0.6667, 0.5, 0.0668], ["C", 0.8333, 0.8333, 0.0668], ["C", 0.6667, 1.0, 0.0668], ["C", 0.8333, 0.3333, 0.0668], ["C", 0.0, 0.6667, 0.0668], ["C", 0.0, 0.1667, 0.0668], ["Si", 0.1667, 0.5, 0.107], ["Si", 0.3333, 0.8333, 0.107], ["Si", 0.1667, 1.0, 0.107], ["Si", 0.3333, 0.3333, 0.107], ["Si", 0.5, 0.6667, 0.107], ["Si", 0.5, 0.1667, 0.107], ["Si", 0.6667, 0.5, 0.107], ["Si", 0.8333, 0.8333, 0.107], ["Si", 0.6667, 1.0, 0.107], ["Si", 0.8333, 0.3333, 0.107], ["Si", 0.0, 0.6667, 0.107], ["Si", 0.0, 0.1667, 0.107], ["C", 0.1667, 0.6667, 0.1204], ["C", 0.3333, 0.0, 0.1204], ["C", 0.1667, 0.1667, 0.1204], ["C", 0.3333, 0.5, 0.1204], ["C", 0.5, 0.8333, 0.1204], ["C", 0.5, 0.3333, 0.1204], ["C", 0.6667, 0.6667, 0.1204], ["C", 0.8333, 0.0, 0.1204], ["C", 0.6667, 0.1667, 0.1204], ["C", 0.8333, 0.5, 0.1204], ["C", 0.0, 0.8333, 0.1204], ["C", 0.0, 0.3333, 0.1204], ["Si", 0.1667, 0.6667, 0.1606], ["Si", 0.3333, 0.0, 0.1606], ["Si", 0.1667, 0.1667, 0.1606], ["Si", 0.3333, 0.5, 0.1606], ["Si", 0.5, 0.8333, 0.1606], ["Si", 0.5, 0.3333, 0.1606], ["Si", 0.6667, 0.6667, 0.1606], ["Si", 0.8333, 0.0, 0.1606], ["Si", 0.6667, 0.1667, 0.1606], ["Si", 0.8333, 0.5, 0.1606], ["Si", 0.0, 0.8333, 0.1606], ["Si", 0.0, 0.3333, 0.1606], ["C", 1.0, 0.5, 0.1738], ["C", 0.1667, 0.8333, 0.1738], ["C", 0.0, 0.0, 0.1738], ["C", 0.1667, 0.3333, 0.1738], ["C", 0.3333, 0.6667, 0.1738], ["C", 0.3333, 0.1667, 0.1738], ["C", 0.5, 0.5, 0.1738], ["C", 0.6667, 0.8333, 0.1738], ["C", 0.5, 1.0, 0.1738], ["C", 0.6667, 0.3333, 0.1738], ["C", 0.8333, 0.6667, 0.1738], ["C", 0.8333, 0.1667, 0.1738], ["Si", 1.0, 0.5, 0.2141], ["Si", 0.1667, 0.8333, 0.2141], ["Si", 0.0, 0.0, 0.2141], ["Si", 0.1667, 0.3333, 0.2141], ["Si", 0.3333, 0.6667, 0.2141], ["Si", 0.3333, 0.1667, 0.2141], ["Si", 0.5, 0.5, 0.2141], ["Si", 0.6667, 0.8333, 0.2141], ["Si", 0.5, 1.0, 0.2141], ["Si", 0.6667, 0.3333, 0.2141], ["Si", 0.8333, 0.6667, 0.2141], ["Si", 0.8333, 0.1667, 0.2141], ["C", 0.1667, 0.6667, 0.2275], ["C", 0.3333, 0.0, 0.2275], ["C", 0.1667, 0.1667, 0.2275], ["C", 0.3333, 0.5, 0.2275], ["C", 0.5, 0.8333, 0.2275], ["C", 0.5, 0.3333, 0.2275], ["C", 0.6667, 0.6667, 0.2275], ["C", 0.8333, 0.0, 0.2275], ["C", 0.6667, 0.1667, 0.2275], ["C", 0.8333, 0.5, 0.2275], ["C", 0.0, 0.8333, 0.2275], ["C", 0.0, 0.3333, 0.2275], ["H", 0.1667, 0.6667, 0.2502], ["H", 0.3333, 0.0, 0.2502], ["H", 0.1667, 0.1667, 0.2502], ["H", 0.3333, 0.5, 0.2502], ["H", 0.5, 0.8333, 0.2502], ["H", 0.5, 0.3333, 0.2502], ["H", 0.6667, 0.6667, 0.2502], ["H", 0.8333, 0.0, 0.2502], ["H", 0.6667, 0.1667, 0.2502], ["H", 0.8333, 0.5, 0.2502], ["H", 0.0, 0.8333, 0.2502], ["H", 0.0, 0.3333, 0.2502], ["O", 0.9397, 0.262, 0.6836], ["N", 0.2389, 0.6758, 0.8483], ["Mg", 0.3225, 0.3351, 0.6365], ["O", 0.0991, 0.4592, 0.9019], ["Y", 0.5985, 0.0461, 0.8898], ["O", 0.4967, 0.969, 0.6166], ["O", 0.8859, 0.8391, 0.8466], ["Mg", 0.2235, 0.2143, 0.7706], ["O", 0.6619, 0.3466, 0.619], ["O", 0.8592, 0.393, 0.8524], ["Y", 0.1695, 0.2047, 0.9481], ["N", 0.3097, 0.9751, 0.6766], ["O", 0.5169, 0.576, 0.909], ["O", 0.6095, 0.6376, 0.6686], ["Y", 0.9423, 0.2698, 0.7691], ["O", 0.2835, 0.6346, 0.6774], ["O", 0.3628, 0.8209, 0.7871], ["Y", 0.3913, 0.476, 0.7048], ["N", 0.3465, 0.1841, 0.9619], ["Mg", 0.7325, 0.7747, 0.6996], ["Mg", 0.6979, 0.3674, 0.8758], ["O", 0.5402, 0.2153, 0.9041], ["N", 0.0271, 0.4956, 0.7901], ["Y", 0.8312, 0.9925, 0.9357], ["Y", 0.7165, 0.6782, 0.8785], ["O", 0.8191, 0.0832, 0.7377], ["Mg", 0.3675, 0.1423, 0.7092], ["O", 0.42, 0.8319, 0.9053], ["O", 0.6709, 0.2889, 0.6745], ["Y", 0.143, 0.6701, 0.644], ["O", 0.8693, 0.8418, 0.9086], ["O", 0.8058, 0.6468, 0.9655], ["O", 0.1979, 0.0786, 0.7381], ["N", 0.5476, 0.336, 0.846], ["Mg", 0.7365, 0.4659, 0.7014], ["O", 0.0088, 0.5206, 0.9649], ["O", 0.3382, 0.6644, 0.9647], ["Mg", 0.8367, 0.8309, 0.6392], ["O", 0.5319, 0.6447, 0.8505], ["N", 0.1448, 0.7156, 0.7308], ["Y", 0.0537, 0.49, 0.7051], ["O", 0.8233, 0.668, 0.6176], ["O", 0.6619, 0.8307, 0.9642], ["N", 0.0479, 0.1713, 0.7964], ["Mg", 0.3308, 0.8185, 0.9436], ["O", 0.5086, 0.9699, 0.8477], ["Mg", 0.5002, 0.1545, 0.9458], ["N", 0.7018, 0.5248, 0.7819], ["O", 0.3228, 0.6654, 0.617], ["Y", 0.9294, 0.6083, 0.7616], ["O", 0.6779, 0.8323, 0.6172], ["Y", 0.5217, 0.471, 0.8129], ["Y", 0.0215, 0.5715, 0.8754], ["Mg", 0.1638, 0.3825, 0.8192], ["O", 0.0035, 0.9791, 0.9637], ["O", 0.6847, 0.8315, 0.7897], ["O", 0.16, 0.3267, 0.6167], ["Y", 0.5062, 0.1131, 0.6477], ["Y", 0.6352, 0.4685, 0.938], ["O", 0.4915, 0.5054, 0.9666], ["Mg", 0.218, 0.9093, 0.7558], ["Y", 0.5936, 0.297, 0.7581], ["N", 0.4989, 0.0585, 0.7329], ["O", 0.3387, 0.1676, 0.6191], ["Y", 0.8856, 0.3419, 0.936], ["N", 0.4951, 0.6847, 0.7327], ["O", 0.0648, 0.8224, 0.7876], ["N", 0.8106, 0.5449, 0.9027], ["N", 0.8203, 0.1428, 0.9034], ["Mg", 0.3033, 0.8651, 0.8707], ["O", 0.8093, 0.6765, 0.7245], ["Mg", 0.1584, 0.7051, 0.8087], ["Y", 0.473, 0.7707, 0.8227], ["Y", 0.1587, 0.0114, 0.6522], ["O", 0.9924, 0.0039, 0.6177], ["O", 0.4919, 0.9868, 0.9635], ["O", 0.4858, 0.4951, 0.6172], ["Y", 0.5024, 0.7617, 0.6471], ["Y", 0.3341, 0.5768, 0.8805], ["Mg", 0.9955, 0.7574, 0.7], ["O", 0.5786, 0.9567, 0.6755], ["Mg", 0.8148, 0.3852, 0.8127], ["O", 0.1733, 0.8284, 0.9639], ["Mg", 0.4982, 0.6633, 0.9454], ["N", 0.9377, 0.9252, 0.6785], ["O", 0.9943, 0.4931, 0.6172], ["Mg", 0.6546, 0.5244, 0.638], ["N", 0.9434, 0.5737, 0.6745], ["Y", 0.0588, 0.9514, 0.8776], ["O", 0.408, 0.2482, 0.7888], ["O", 0.1568, 0.8447, 0.6179], ["Mg", 0.0404, 0.2609, 0.8864], ["Mg", 0.6551, 0.6699, 0.7577], ["O", 0.5133, 0.3629, 0.7173], ["O", 0.3521, 0.5308, 0.7998], ["Y", 0.7156, 0.1505, 0.704], ["Y", 0.0558, 0.1424, 0.7111], ["O", 0.8258, 0.3893, 0.7315], ["Y", 0.3603, 0.2522, 0.8774], ["N", 0.6865, 0.3226, 0.9614], ["N", 0.9205, 0.1934, 0.9641], ["Y", 0.3721, 0.8463, 0.705], ["O", 0.2303, 0.3627, 0.8585], ["N", 0.6798, 0.1879, 0.7902], ["O", 0.282, 0.0415, 0.8571], ["N", 0.2248, 0.2393, 0.6743], ["Y", 0.2854, 0.5981, 0.7609], ["Y", 0.9816, 0.7491, 0.9353], ["Y", 0.4745, 0.1314, 0.8215], ["Y", 0.988, 0.1827, 0.6454], ["O", 0.8279, 0.1857, 0.6185], ["O", 0.123, 0.8009, 0.8961], ["Y", 0.9205, 0.9213, 0.8031], ["Mg", 0.8341, 0.3905, 0.6451], ["N", 0.1692, 0.3787, 0.7348], ["Y", 0.6051, 0.9759, 0.7651], ["N", 0.1426, 0.1549, 0.9035]]}, "definitions": "The barrier for holes is the channel's valence edge less the insulator's, and that for electrons is the insulator's conduction edge less the channel's. By our own rule, the glass's valence edge passes over one filled level for every 20 anions, which in oxides usually puts it 0.2 to 0.7 eV under the highest, and with nitrogen can put it further. Its conduction edge passes over up to as many empty levels that are spread over fewer than ten atoms.", "run_times": ["r²SCAN and HSE06 on the channel's crystal (8 atoms): 8 s on 16 vCPUs (Intel Xeon).", "melt, quench and vibrations of the glass with PET-MAD, 6 runs (113 atoms): 2,577 to 2,895 s each on 4 vCPUs (AMD EPYC).", "r²SCAN relaxation of the glass in the DFT code, 6 runs (113 atoms): 179 to 1,314 s each on 16 vCPUs (AMD EPYC, Intel Xeon).", "levels of the glass in the DFT code, once with HSE06 and twice with dielectric-dependent PBE0, 6 runs (113 atoms): 265 to 490 s each on 16 vCPUs (AMD EPYC).", "melt and quench of the insulator on the channel with PET-MAD, 10 runs (285 atoms): 1,412 to 2,298 s each on 16 vCPUs (AMD EPYC).", "r²SCAN relaxation of the stack in the DFT code, 10 runs (381 atoms): 290 to 778 s each on 16 vCPUs (AMD EPYC, Intel Xeon)."]}